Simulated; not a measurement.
{"formula": "BaS", "space_group": "Fm-3m", "property": "the elastic constants, and the bulk, shear and Young's moduli, in a hybrid", "method": {"name": "small strains in a hybrid, starting from the crystal as relaxed in PBE0", "program": "dft", "run_in": "PBE0", "as_run": ["The DFT code strained the relaxed crystal in PBE0. Its stresses are corrected for a coarse k-mesh by runs of r²SCAN."], "in_general": "The crystal is strained slightly along each independent direction, in the hybrid that relaxed it and its own magnetic order. Each cell's atoms are relaxed on a coarse k-mesh, and r²SCAN's change of stress on a fine one corrects for that, except in a magnetic or correlated insulator, or where a strain nearly closes r²SCAN's gap. The moduli are Hill's means at 0 K. The DFT code relaxes the crystal and each strained cell's atoms, and gives the stresses. Our own scripts combine them and fit the constants."}, "notes": ["The DFT code strained the relaxed crystal in PBE0. Its stresses are corrected for a coarse k-mesh by runs of r²SCAN."], "structure": {"cell": {"a": 6.408}, "sites": [["Ba", "4a", 0, 0, 0], ["S", "4b", 0.5, 0.5, 0.5]], "relaxed_in": "PBE0", "starting_structure": "a measured one from the Crystallography Open Database"}, "values": {"bulk_modulus_in_GPa": 44, "shear_modulus_in_GPa": 26, "Young's_modulus_in_GPa": 65}, "notes_on_the_results": {"notes": ["Elastic constants in GPa (atoms relaxed under strains of about 1%): C₁₁ = 96.4, C₁₂ = 18.4, C₄₄ = 19.7.", "A polycrystal, by Hill's mean: bulk modulus 44.4 GPa, shear modulus 26.0 GPa, Young's modulus 65.3 GPa, Poisson's ratio 0.25.", "Held at the hybrid's lattice and not its own, and with its atoms relaxed, r²SCAN gives a bulk modulus of 46.2 GPa and a shear modulus of 26.3 GPa."]}, "run_times": {"this_calculation": ["r²SCAN relaxation in a fixed cell for the elastic constants, 3 runs (2 atoms, 7×7×7 k-mesh, 1 step): 2 to 3 s each on 4 vCPUs (AMD EPYC), summing to 8 s.", "PBE0 relaxation in a fixed cell for the elastic constants, 2 runs (2 atoms, 4×4×4 k-mesh, 1 step): 4 to 9 s each on 16 vCPUs (AMD EPYC).", "r²SCAN single point for the elastic constants, 4 runs (2 atoms): from 1 s (4×4×4 k-mesh) to 2 s (7×7×7 k-mesh) on 4 vCPUs (AMD EPYC), summing to 7 s.", "Together these used 4.5 vCPU-minutes."]}}